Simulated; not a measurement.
{"formula": "Ba4PtP", "space_group": "P2/m", "property": "one free layer's structure and bands, and the energy to peel it off the crystal", "method": {"name": "r²SCAN+rVV10", "program": "dft", "known_error": "Layers with moments or a Hubbard U are all but untested against measurement, and in our tests of r²SCAN+rVV10 on others its exfoliation energies lay within the wide scatter of measurements for three crystals and 35% under the one measurement for a fourth, and of gapless layers only graphene has been compared, whose work function it put 0.3 eV too low."}, "notes": ["The layer's values leave out spin–orbit coupling.", "r²SCAN can give a metal moments that the real one lacks, so the layer's may be false, and so may the bands that it has with them.", "The layer was relaxed with about 14 Å of vacuum between its images, keeping its symmetry, and wasn't tested for distortions or unstable vibrations. Its cell is converged to about 0.3% by its stress, with any steps made between relaxations in fixed cells.", "The space group and the ground state are the bulk crystal's, as are the sizes of the errors in the later notes, though their warnings about the method hold for the layer too."], "caution": "Some of these results are doubtful; see the notes after them.", "structure": {"free_layer": {"layer_group_in_its_standard_setting": "p2/m11", "cell": {"a": 4.639, "b": 8.051, "gamma": 90.0}, "columns": ["element", "x", "y", "height_Å"], "atoms": [["Ba", 0.5, 0.6679, -1.667], ["Ba", 0.0, 0.1751, -1.631], ["Ba", 0.0, 0.8249, 1.631], ["Ba", 0.5, 0.3321, 1.667], ["Pt", 0.0, 0.5, 0.0], ["P", 0.5, 0.0, 0.0]], "relaxed_in": "r²SCAN+rVV10"}, "bulk_crystal": {"cell": {"a": 7.801, "b": 4.582, "c": 7.964, "beta": 90.04}, "sites": [["Ba", "2m", 0.2162, 0, 0.6727], ["Ba", "2n", 0.2186, 0.5, 0.1706], ["Pt", "1a", 0, 0, 0], ["P", "1f", 0, 0.5, 0.5]], "relaxed_in": "r²SCAN+rVV10", "starting_structure": "a calculated one from the Alexandria database"}}, "values": {"exfoliation_energy_meV_per_Å2": 34.3, "exfoliation_energy_meV_per_atom": 209, "exfoliation_energy_from_a_better_stacking_meV_per_Å2": 34.7, "layer_band_gap_eV": 0.0, "layer_states_at_fermi_level_per_eV_per_atom": 0.69, "layer_work_function_eV": 2.75, "layer_magnetic_order": "ferromagnetic", "layer_net_moment_μB_per_formula_unit": 0.25, "layer_thickness_between_outermost_nuclei_Å": 3.33, "layer_strain_when_freed_percent": {"least": 1.1, "greatest": 1.2}, "layer_spacing_in_the_crystal_Å": 7.8, "shortest_contact_between_layers_Å": 5.12}, "ground_state": {"method": "r²SCAN+rVV10", "program": "dft", "energy_above_hull_meV_per_atom": 65, "magnetic_order": "none"}, "notes_on_the_results": {"notes": ["Those differ slightly, which adds to the error of any difference between the runs, and can by itself fail a check.", "By an estimate from runs of rigid layers, the crystal would gain 0.3 meV/Å² by sliding its layers to another stacking.", "Unlike the crystal, the free layer has moments, from a start with parallel spins, which alone was tried.", "The shortest contact between the crystal's layers is Ba–Ba, which may be partly a chemical bond, unlike those in the van der Waals crystals of our tests."]}, "run_times": {"this_property": ["r²SCAN+rVV10 single point, 9 runs (6 atoms, 756 k-points): 14 to 28 s each on 16 vCPUs (AMD EPYC), summing to 3.1 min.", "r²SCAN+rVV10 single point (6 atoms, 84 k-points, cell with vacuum): 68 s on 4 vCPUs (AMD EPYC).", "r²SCAN+rVV10 single point, 3 runs (6 atoms, 84 k-points, spin-polarised, cell with vacuum): 50 to 81 s each on 16 vCPUs (AMD EPYC), summing to 3.4 min.", "r²SCAN+rVV10 relaxation in a fixed cell, 4 runs (6 atoms, 84 k-points, spin-polarised, cell with vacuum): from 2.1 min (4 steps) to 4.0 min (5 steps) on 16 vCPUs (AMD EPYC), summing to 14 min.", "r²SCAN+rVV10 single point with band energies (6 atoms, 84 k-points, bands at 132 k-points, spin-polarised, cell with vacuum): 96 s on 16 vCPUs (AMD EPYC).", "Together these used 5.9 vCPU-hours."]}}